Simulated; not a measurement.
{"series": "Core levels after a step on α-cristobalite SiO₂(101) with 4.9 single silanols per nm²: a precursor of Hf binds at O–H and loses OMe as MeOH", "what_changes": "the rest of the precursor", "about": "These values are gathered from the members' own records, and the series may have further members that aren't given here. A pair of members is compared in the methods that have both. The methods disagree on it if two put it in opposite orders, each by more than any stated margin, and it's otherwise too close to tell if one is within that margin. Signs are counted likewise. A percentage is null where the mean size is within the margin. Agreement between methods doesn't show that they're right.", "quantities": [{"quantity": "Hf 4f7/2 binding energy from the clean face's vacuum level, in eV", "methods_and_checks": ["Plane-wave PAW DFT in VASP 6.6.1, as the difference of total energies with and without a core hole, corrected on a surface for the hole's periodic images. Each functional takes the same structure, which r²SCAN+rVV10 in our DFT code relaxed, mostly from a learned potential's proposal. Each element's binding energies are tied to one measured line, so the functionals' agreement on their size shows little, and it's their changes between members that test them. The runs have a frozen core, and on our test molecules r²SCAN's 2p shifts of Al, Si, P and S were on average 6 to 7% larger than all-electron PySCF's, by up to 0.6 eV, and some metals' were off by as large a share or more. A small shift whose initial- and final-state parts nearly cancel can be off by a larger one. A member with unlike atoms of an element gives the sort that its note names. Unless the quantity names an element, that atom can be of another element from one member to the next, as the one that binds comes first. Outside metals each face has its own zero, its vacuum level, so a change of binding energy between faces includes that of their potentials, and spectra wouldn't show it as it stands. Members can differ in their site and coverage, and their own records have the known errors."], "members": [{"member": "Hf(MeCp)₂Me(OMe)", "note": "4f7/2 of Hf in C13H17Hf, bonded to 11 C, and to O of the surface; its sort is unchecked against measurements", "r²SCAN": 21.33, "HSE06": 21.2, "PBEsol": 21.08}, {"member": "Hf(OMe)₄ monomer", "note": "4f7/2 of Hf in C3H9HfO3, bonded to 3 O, and to 2 O of the surface; its sort is unchecked against measurements", "r²SCAN": 22.24, "HSE06": 22.27, "PBEsol": 21.89}], "agreement": {"margin": 0.1, "all methods": {"on_each_member's_sign": {"agree": 2, "disagree": 0}, "on_each_pair's_order": {"agree": 1, "disagree": 0}}, "HSE06 against r²SCAN": {"on_each_member's_sign": {"agree": 2, "disagree": 0}, "on_each_pair's_order": {"agree": 1, "disagree": 0}, "mean_difference": -0.05, "mean_absolute_difference_as_percent_of_the_mean_size": 0.4, "mean_absolute_difference_in_changes_between_members_as_percent_of_their_mean_size": 17.6}, "PBEsol against r²SCAN": {"on_each_member's_sign": {"agree": 2, "disagree": 0}, "on_each_pair's_order": {"agree": 1, "disagree": 0}, "mean_difference": -0.3, "mean_absolute_difference_as_percent_of_the_mean_size": 1.4, "mean_absolute_difference_in_changes_between_members_as_percent_of_their_mean_size": 11.0}}}, {"quantity": "C 1s binding energy from the clean face's vacuum level, in eV", "methods_and_checks": ["Plane-wave PAW DFT in VASP 6.6.1, as the difference of total energies with and without a core hole, corrected on a surface for the hole's periodic images. Each functional takes the same structure, which r²SCAN+rVV10 in our DFT code relaxed, mostly from a learned potential's proposal. Each element's binding energies are tied to one measured line, so the functionals' agreement on their size shows little, and it's their changes between members that test them. The runs have a frozen core, and on our test molecules r²SCAN's 2p shifts of Al, Si, P and S were on average 6 to 7% larger than all-electron PySCF's, by up to 0.6 eV, and some metals' were off by as large a share or more. A small shift whose initial- and final-state parts nearly cancel can be off by a larger one. A member with unlike atoms of an element gives the sort that its note names. Unless the quantity names an element, that atom can be of another element from one member to the next, as the one that binds comes first. Outside metals each face has its own zero, its vacuum level, so a change of binding energy between faces includes that of their potentials, and spectra wouldn't show it as it stands. Members can differ in their site and coverage, and their own records have the known errors."], "members": [{"member": "Hf(MeCp)₂Me(OMe)", "note": "1s of C in C13H17Hf, bonded to H, 2 C and Hf; its sort is unchecked against measurements", "r²SCAN": 290.01, "HSE06": 290.1, "PBEsol": 290.07}, {"member": "Hf(OMe)₄ monomer", "note": "1s of C in C3H9HfO3, bonded to 3 H and O; its sort is unchecked against measurements", "r²SCAN": 292.01, "HSE06": 292.04, "PBEsol": 291.96}], "agreement": {"margin": 0.1, "all methods": {"on_each_member's_sign": {"agree": 2, "disagree": 0}, "on_each_pair's_order": {"agree": 1, "disagree": 0}}, "HSE06 against r²SCAN": {"on_each_member's_sign": {"agree": 2, "disagree": 0}, "on_each_pair's_order": {"agree": 1, "disagree": 0}, "mean_difference": 0.06, "mean_absolute_difference_as_percent_of_the_mean_size": 0.0, "mean_absolute_difference_in_changes_between_members_as_percent_of_their_mean_size": 3.0}, "PBEsol against r²SCAN": {"on_each_member's_sign": {"agree": 2, "disagree": 0}, "on_each_pair's_order": {"agree": 1, "disagree": 0}, "mean_difference": 0.005, "mean_absolute_difference_as_percent_of_the_mean_size": 0.0, "mean_absolute_difference_in_changes_between_members_as_percent_of_their_mean_size": 5.5}}}, {"quantity": "shift from the substrate's own line, of a surface atom that the species has changed, in eV", "methods_and_checks": ["Plane-wave PAW DFT in VASP 6.6.1, as the difference of total energies with and without a core hole, corrected on a surface for the hole's periodic images. Each functional takes the same structure, which r²SCAN+rVV10 in our DFT code relaxed, mostly from a learned potential's proposal. Each element's binding energies are tied to one measured line, so the functionals' agreement on their size shows little, and it's their changes between members that test them. The runs have a frozen core, and on our test molecules r²SCAN's 2p shifts of Al, Si, P and S were on average 6 to 7% larger than all-electron PySCF's, by up to 0.6 eV, and some metals' were off by as large a share or more. A small shift whose initial- and final-state parts nearly cancel can be off by a larger one. A member with unlike atoms of an element gives the sort that its note names. Unless the quantity names an element, that atom can be of another element from one member to the next, as the one that binds comes first. Outside metals each face has its own zero, its vacuum level, so a change of binding energy between faces includes that of their potentials, and spectra wouldn't show it as it stands. Members can differ in their site and coverage, and their own records have the known errors."], "members": [{"member": "Hf(MeCp)₂Me(OMe)", "note": "1s of surface O bonded to Si, and to Hf of the species; its sort is unchecked against measurements", "r²SCAN": -1.53, "HSE06": -1.57, "PBEsol": -1.42}, {"member": "Hf(OMe)₄ monomer", "note": "1s of surface O bonded to Si, and to Hf of the species; its sort is unchecked against measurements", "r²SCAN": -1.04, "HSE06": -1.02, "PBEsol": -0.99}], "agreement": {"margin": 0.1, "all methods": {"on_each_member's_sign": {"agree": 2, "disagree": 0}, "on_each_pair's_order": {"agree": 1, "disagree": 0}}, "HSE06 against r²SCAN": {"on_each_member's_sign": {"agree": 2, "disagree": 0}, "on_each_pair's_order": {"agree": 1, "disagree": 0}, "mean_difference": -0.01, "mean_absolute_difference_as_percent_of_the_mean_size": 2.3, "mean_absolute_difference_in_changes_between_members_as_percent_of_their_mean_size": 12.2}, "PBEsol against r²SCAN": {"on_each_member's_sign": {"agree": 2, "disagree": 0}, "on_each_pair's_order": {"agree": 1, "disagree": 0}, "mean_difference": 0.08, "mean_absolute_difference_as_percent_of_the_mean_size": 6.2, "mean_absolute_difference_in_changes_between_members_as_percent_of_their_mean_size": 12.2}}}]}